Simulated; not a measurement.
{"formula": "Tl2Hg3Se4", "space_group": "C2/c", "property": "band gap", "method": {"name": "HSE06, without phonons or spin–orbit coupling, but for the values that name the coupling", "program": "dft", "known_error": "In our tests on 150 semiconductors to which it gave 1 to 4 eV, HSE06 missed the measured gap by 0.3 eV on average, and was up to about 1 eV too narrow in ionic ones."}, "notes": ["HSE06's band edges were sought on its k-mesh, at points where the ground state's bands lie at or near their edges, and where its own levels pointed to a narrower gap. So a place that symmetry doesn't fix is usually taken from those bands, and is only rough.", "The change that spin–orbit coupling makes to the gap is from HSE06 made self-consistent with it.", "Coordinates of k are in the reciprocal axes of the conventional cell."], "structure": {"cell": {"a": 12.01, "b": 6.972, "c": 13.282, "beta": 116.2}, "sites": [["Tl", "8f", 0.1661, 0.0861, 0.0472], ["Hg", "4e", 0, 0.1349, 0.25], ["Hg", "8f", 0.0572, 0.3802, 0.6528], ["Se", "8f", 0.0987, 0.3597, 0.4325], ["Se", "8f", 0.1839, 0.1026, 0.7624]], "relaxed_in": "r²SCAN+rVV10", "starting_structure": "a measured one from the Crystallography Open Database"}, "values": {"band_gap_eV": 1.77, "gap_type": "indirect", "valence_top_at": "near k = (0.87, 0.32, −0.32)", "conduction_bottom_at": "Γ", "least_direct_gap_eV": 1.91, "least_direct_gap_at": "Γ", "band_gap_with_spin_orbit_eV": 1.75, "least_direct_gap_with_spin_orbit_eV": 1.86}, "measured": ["The measured optical gap is 1.57 eV, at an unstated temperature, taken here to be of the form with space group C2/c (Johnsen et al., Chemistry of Materials, 2011).", "A measured optical gap includes the effect of vibrations, which usually narrow it, by as much as 1 eV in the widest gaps. The exciton's binding lowers it too, and only some calculations include that. It can lie above a calculated one where the gap is indirect or forbidden, or where it is read from a Tauc plot, which depends on the kind of transition that is assumed."], "ground_state": {"method": "r²SCAN+rVV10", "program": "dft", "energy_above_hull_meV_per_atom": 0, "band_gap_eV": 1.35, "band_gap_with_spin_orbit_eV": 1.33, "magnetic_order": "none"}, "run_times": {"this_property": ["HSE06 single point with band energies (18 atoms, 32 k-points, bands at 5 k-points): 89 s on 32 vCPUs (AMD EPYC).", "HSE06 single point with band energies (18 atoms, 15 k-points, bands at 1 k-point): 15 s on 16 vCPUs (AMD EPYC).", "HSE06+SOC single point with band energies (18 atoms, 15 k-points, bands at 1 k-point): 2.1 min on 32 vCPUs (AMD EPYC).", "Together these used 2.0 vCPU-hours."]}}